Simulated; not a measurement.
{"formula": "Sr2AuN", "space_group": "Cmcm", "property": "dilute substitutional solute", "of": {"solute": "Zn"}, "method": {"name": "r²SCAN supercell, relaxed in a fixed cell and corrected for its strain", "program": "dft", "known_error": "In pure non-magnetic metals, plain r²SCAN missed 22 measured heats of solution by 0.13 eV on average and up to 0.5, 32 changes of volume by 0.6 Å³ and up to 3.8, with transition metals' the worst, and 18 bindings with a vacancy by 0.07 eV and up to 0.2, and all three heats at saturation were 0.3 to 0.7 eV too high; no compound was checked."}, "notes": ["One atom of Zn took the place of one of Au or Sr or N in a supercell of 72 atoms that repeats every 11.1 Å, and the atoms were relaxed in the fixed cell. Each of four unlike sites was calculated.", "An element's sites are numbered in the order in which the structure lists them.", "The values leave out spin–orbit coupling."], "caution": "Some of these results are doubtful; see the notes after them.", "structure": {"cell": {"a": 3.751, "b": 19.083, "c": 5.252}, "sites": [["Sr", "4c", 0, 0.1003, 0.25], ["Sr", "4c", 0, 0.2854, 0.25], ["Au", "4c", 0, 0.4602, 0.25], ["N", "4c", 0, 0.6921, 0.25]], "relaxed_in": "r²SCAN", "starting_structure": "a measured one from the Crystallography Open Database"}, "values": {"replaces": "Au", "heat_of_solution_from_its_element_eV": -0.05, "chemical_potential_of_the_replaced_atom_for_that_heat_from_its_element_eV": -0.93, "heat_of_solution_at_saturation_eV": 0.86, "change_of_volume_Å3_per_solute_atom": 3.1}, "ground_state": {"method": "r²SCAN", "program": "dft", "energy_above_hull_meV_per_atom": 3, "magnetic_order": "none"}, "notes_on_the_results": {"notes": ["Its heat of solution on Au is −0.05 eV, counted from hcp Zn (space group P6_3/mmc), so dissolving it gives off heat. By these energies the host can't form from its gas at 1000 K and 1 bar, so that is in the growth that needs the least of it, with a chemical potential, counted from the element at 0 K, of −0.93 eV for Au, in equilibrium with solid SrAu from the Materials Project, solid SrN from the Materials Project and solid Sr₈AuN₄ from Alexandria. The heat would be 0.68 eV on Sr2, 1.18 eV on Sr1 and 1.43 eV on N. At saturation the heat on Au is 0.86 eV, with chemical potentials, counted from the elements at 0 K, of −0.91 eV for Zn and −0.93 eV for Au, in equilibrium with solid SrAu from the Materials Project, solid SrN from the Materials Project, solid Sr₂ZnN₂ from the Materials Project and solid Sr₈AuN₄ from Alexandria. That heat depends on how stable solid Sr₈AuN₄ really is, for which only a predicted structure was used. The higher the heat at saturation, the less dissolves.", "With the Zn on Au, relaxing moves the nearest atoms: 2 Au by 0.24 Å inwards; 7 Sr by 0.06 Å outwards on average. The Zn ends 0.13 Å off the site, and as nearest neighbours has 2 Au at 2.73 Å and 7 Sr at 3.24 to 3.53 Å. By the cell's stress and the host's bulk modulus, each atom of Zn would swell the crystal by 3.1 Å³, or 13% of a mean atom's volume. This state has no moments, and no run started with one on the solute.", "On Sr2 the Zn would change the volume by −11.6 Å³, ends 0.85 Å off the site, and has 3 N at 2.09 Å. On Sr1 it would change the volume by −9.8 Å³, ends 0.99 Å off the site, and has 2 N at 1.91 Å. On N it would change the volume by +26.9 Å³, ends 0.76 Å off the site, and has 2 Au at 2.79 Å and 6 Sr at 2.85 to 3.26 Å.", "No site between the atoms was calculated. Each cell was relaxed again after the Zn had been pushed 0.3 Å off its place, so that no symmetry could hold it. That lowered the cell's energy by 0.21 eV for the lone Zn on Sr2, and the results above are for that form. A lower form may still have been missed. Zero-point motion and the entropy of vibrations are left out.", "Only the neutral solute was calculated. The host's bands only touch or overlap slightly, so the real crystal may have a gap, and a charged solute may then cost less.", "The remaining notes are on the crystal's structure and ground state.", "The ground state's bands, in r²SCAN, touch or overlap only slightly, and that functional can close a real gap."]}, "run_times": {"this_property": ["Choice of a supercell: 3 s on 16 vCPUs (AMD EPYC).", "r²SCAN single point, 3 runs (8 atoms, 216 k-points): 33 to 46 s each on 4 vCPUs (AMD EPYC), summing to 2.0 min.", "r²SCAN single point, 10 runs (72 atoms): from 49 s (8 k-points, spin-polarised) to 1.8 min (24 k-points) on 16 vCPUs (AMD EPYC), summing to 11 min.", "r²SCAN relaxation in a fixed cell, 13 runs (72 atoms, 8 k-points): from 36 s (4 steps) to 74 s (6 steps) on 16 vCPUs (AMD EPYC), summing to 12 min.", "Together these used 6.4 vCPU-hours.", "Its runs, timed or not, include those on the perfect crystal, but not any shared ones behind its elements' energies and its competing phases."]}}